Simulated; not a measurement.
{"material": "amorphous Dy₂Sr₂O₅ on GaN", "family": "amorphous insulators on GaN and silicon carbide", "design": {"channel": "GaN", "host": "Dy", "guest": "Sr", "share": 0.5, "nitrogen": 0}, "what": "one periodic stack of amorphous Dy₂Sr₂O₅ and GaN(0001), with two interfaces", "formula": "Dy22Ga120Sr22H18N120O64", "method": "Quenched from the melt with the learned potential PET-MAD, and partly relaxed in r²SCAN (our DFT code) with the channel's inner planes held. The barriers use this stack's line-up, HSE06 edges for the channel, and dielectric-dependent PBE0 edges for the vibrating glass. The channel is two mirrored halves, whose backs are capped with hydrogen and face each other across a gap.", "check_against_measurements": {"summary": "Barriers for holes were compared with 18 photoemission values from three groups, mostly of simple oxides on GaN. A change of insulator within one group's values was 0.63 eV off, against 1.03 eV for predicting no change, but among the metal oxides alone it was hardly better than predicting no change. Barriers for electrons failed the same check (1.6 eV off, no better than no change), and oxynitrides, the interface's own dipole and the other properties are unchecked.", "properties": {"barrier for holes": {"bar": "missed, with an error in a change of 0.63 eV, where 0.5 was allowed and predicting no change gives 1.03", "least_change_taken_as_resolved": "0.65 eV"}}, "failed": {"barrier for electrons": "an error in a change of 1.63 eV, against a bar of 0.50 and 1.60 for predicting no change"}}, "known_limit": "Against 12 measured cases on GaN and SiC, ten of this method's conduction edges were within about 0.8 eV, as often high as low. MgO's was about 3 eV too low, and that of an oxide of Al and Ti 1.5 eV too high. So a change in the barrier for electrons between insulators was no better than predicting none. Where our DFT code holds a lanthanide's 4f shell in the core, it uses pslibrary's PAW files with an added f projector. That projector was set by agreement with VASP, so a repeat in VASP isn't wholly independent.", "caveats": ["The learned potential treated Dy as Y. DFT has Dy with its 4f shell in the core, so the edges leave out any 4f levels.", "By our own rule, a cell is partly crystallised if its cations' strongest Bragg peak is over half a perfect crystal's. Glassy ones have 0.15 to 0.4 of it, and some lie between.", "The hybrid's gaps of these glasses can miss those of real films by about 2 eV either way. Silica's is 9.9 eV against a measured 8.9 (Afanas'ev and Stesmans, 2000), and MgO's barriers on GaN are 2.3 eV for holes and 0.1 for electrons, against a measured 1.2 and 2.8 (Supardan and colleagues, 2019)."], "quench_ps": 13.8, "partly_crystallised": false, "strongest_bragg_peak_of_the_cations": 0.332, "barriers_ev": {"electrons": 0.823, "holes": 0.916}, "r2scan_gap_at_one_k_point_ev": 2.305, "largest_force_left_ev_angstrom": 0.151, "structure_from_learned_potential": {"lattice_angstrom": [[9.567, 5.524, 0.0], [-9.567, 5.524, 0.0], [0.0, 0.0, 48.454]], "sites_fractional": [["Ga", 0.9999, 0.5037, 0.5799], ["Ga", 0.1652, 0.8331, 0.5807], ["Ga", 0.997, 0.0015, 0.5692], ["Ga", 0.1604, 0.3357, 0.5828], ["Ga", 0.3341, 0.6679, 0.5709], ["Ga", 0.328, 0.1601, 0.5823], ["Ga", 0.5018, 0.4913, 0.5823], ["Ga", 0.6483, 0.8174, 0.581], ["Ga", 0.4975, 0.0068, 0.5805], ["Ga", 0.6863, 0.3358, 0.5785], ["Ga", 0.8299, 0.6725, 0.5804], ["Ga", 0.8314, 0.1579, 0.58], ["N", 0.1672, 0.6696, 0.5648], ["N", 0.3284, 0.9987, 0.5661], ["N", 0.1661, 0.1725, 0.5666], ["N", 0.3335, 0.4968, 0.5676], ["N", 0.4976, 0.8394, 0.565], ["N", 0.503, 0.3248, 0.5681], ["N", 0.6591, 0.6597, 0.5661], ["N", 0.821, 0.9862, 0.5654], ["N", 0.6689, 0.1618, 0.5653], ["N", 0.8398, 0.5127, 0.5653], ["N", 0.0001, 0.8343, 0.5654], ["N", 0.9963, 0.3318, 0.5666], ["Ga", 0.1647, 0.667, 0.5246], ["Ga", 0.3329, 1.0, 0.5262], ["Ga", 0.1703, 0.1705, 0.5252], ["Ga", 0.3339, 0.4972, 0.5257], ["Ga", 0.502, 0.8367, 0.5247], ["Ga", 0.5008, 0.3318, 0.527], ["Ga", 0.6656, 0.6655, 0.5261], ["Ga", 0.8287, 0.9985, 0.5247], ["Ga", 0.6667, 0.1659, 0.5256], ["Ga", 0.8341, 0.5018, 0.5255], ["Ga", 0.9999, 0.8303, 0.5247], ["Ga", 0.9996, 0.3332, 0.5264], ["N", 0.0, 0.5, 0.5122], ["N", 0.1667, 0.8333, 0.5122], ["N", 0.0, 0.0, 0.5122], ["N", 0.1667, 0.3333, 0.5122], ["N", 0.3333, 0.6667, 0.5122], ["N", 0.3333, 0.1667, 0.5122], ["N", 0.5, 0.5, 0.5122], ["N", 0.6667, 0.8333, 0.5122], ["N", 0.5, 0.0, 0.5122], ["N", 0.6667, 0.3333, 0.5122], ["N", 0.8333, 0.6667, 0.5122], ["N", 0.8333, 0.1667, 0.5122], ["Ga", 0.0, 0.5, 0.4719], ["Ga", 0.1667, 0.8333, 0.4719], ["Ga", 0.0, 0.0, 0.4719], ["Ga", 0.1667, 0.3333, 0.4719], ["Ga", 0.3333, 0.6667, 0.4719], ["Ga", 0.3333, 0.1667, 0.4719], ["Ga", 0.5, 0.5, 0.4719], ["Ga", 0.6667, 0.8333, 0.4719], ["Ga", 0.5, 0.0, 0.4719], ["Ga", 0.6667, 0.3333, 0.4719], ["Ga", 0.8333, 0.6667, 0.4719], ["Ga", 0.8333, 0.1667, 0.4719], ["N", 0.1667, 0.6667, 0.4586], ["N", 0.3333, 1.0, 0.4586], ["N", 0.1667, 0.1667, 0.4586], ["N", 0.3333, 0.5, 0.4586], ["N", 0.5, 0.8333, 0.4586], ["N", 0.5, 0.3333, 0.4586], ["N", 0.6667, 0.6667, 0.4586], ["N", 0.8333, 1.0, 0.4586], ["N", 0.6667, 0.1667, 0.4586], ["N", 0.8333, 0.5, 0.4586], ["N", 0.0, 0.8333, 0.4586], ["N", 1.0, 0.3333, 0.4586], ["Ga", 0.1667, 0.6667, 0.4183], ["Ga", 0.3333, 1.0, 0.4183], ["Ga", 0.1667, 0.1667, 0.4183], ["Ga", 0.3333, 0.5, 0.4183], ["Ga", 0.5, 0.8333, 0.4183], ["Ga", 0.5, 0.3333, 0.4183], ["Ga", 0.6667, 0.6667, 0.4183], ["Ga", 0.8333, 1.0, 0.4183], ["Ga", 0.6667, 0.1667, 0.4183], ["Ga", 0.8333, 0.5, 0.4183], ["Ga", 0.0, 0.8333, 0.4183], ["Ga", 1.0, 0.3333, 0.4183], ["N", 0.0, 0.5, 0.405], ["N", 0.1667, 0.8333, 0.405], ["N", 0.0, 0.0, 0.405], ["N", 0.1667, 0.3333, 0.405], ["N", 0.3333, 0.6667, 0.405], ["N", 0.3333, 0.1667, 0.405], ["N", 0.5, 0.5, 0.405], ["N", 0.6667, 0.8333, 0.405], ["N", 0.5, 0.0, 0.405], ["N", 0.6667, 0.3333, 0.405], ["N", 0.8333, 0.6667, 0.405], ["N", 0.8333, 0.1667, 0.405], ["Ga", 0.0, 0.5, 0.3647], ["Ga", 0.1667, 0.8333, 0.3647], ["Ga", 0.0, 0.0, 0.3647], ["Ga", 0.1667, 0.3333, 0.3647], ["Ga", 0.3333, 0.6667, 0.3647], ["Ga", 0.3333, 0.1667, 0.3647], ["Ga", 0.5, 0.5, 0.3647], ["Ga", 0.6667, 0.8333, 0.3647], ["Ga", 0.5, 0.0, 0.3647], ["Ga", 0.6667, 0.3333, 0.3647], ["Ga", 0.8333, 0.6667, 0.3647], ["Ga", 0.8333, 0.1667, 0.3647], ["N", 0.1667, 0.6667, 0.3514], ["N", 0.3333, 1.0, 0.3514], ["N", 0.1667, 0.1667, 0.3514], ["N", 0.3333, 0.5, 0.3514], ["N", 0.5, 0.8333, 0.3514], ["N", 0.5, 0.3333, 0.3514], ["N", 0.6667, 0.6667, 0.3514], ["N", 0.8333, 1.0, 0.3514], ["N", 0.6667, 0.1667, 0.3514], ["N", 0.8333, 0.5, 0.3514], ["N", 0.0, 0.8333, 0.3514], ["N", 1.0, 0.3333, 0.3514], ["H", 0.3333, 1.0, 0.3304], ["H", 0.1667, 0.1667, 0.3304], ["H", 0.3333, 0.5, 0.3304], ["H", 0.5, 0.8333, 0.3304], ["H", 0.6667, 0.6667, 0.3304], ["H", 0.6667, 0.1667, 0.3304], ["H", 0.8333, 0.5, 0.3304], ["H", 0.0, 0.8333, 0.3304], ["H", 1.0, 0.3333, 0.3304], ["Ga", 0.9938, 0.4957, 0.9987], ["Ga", 0.1701, 0.8269, 0.9949], ["Ga", 0.0086, 0.0007, 0.9961], ["Ga", 0.17, 0.3431, 0.9995], ["Ga", 0.3353, 0.6686, 0.9988], ["Ga", 0.3349, 0.1665, 0.0069], ["Ga", 0.4991, 0.4954, 0.0015], ["Ga", 0.6664, 0.832, 0.0089], ["Ga", 0.5084, 0.0103, 0.9994], ["Ga", 0.6708, 0.3377, 0.0009], ["Ga", 0.8397, 0.6774, 0.9993], ["Ga", 0.8372, 0.1609, 0.9977], ["N", 0.1664, 0.6637, 0.0119], ["N", 0.3326, 0.9964, 0.0122], ["N", 0.1681, 0.171, 0.0122], ["N", 0.3376, 0.5052, 0.014], ["N", 0.5011, 0.8383, 0.0135], ["N", 0.5008, 0.3312, 0.0153], ["N", 0.6665, 0.6643, 0.0144], ["N", 0.8398, 0.9963, 0.0131], ["N", 0.676, 0.1712, 0.0133], ["N", 0.8349, 0.5085, 0.0136], ["N", 0.0117, 0.8388, 0.0117], ["N", 0.9977, 0.33, 0.0128], ["Ga", 0.1658, 0.6662, 0.0524], ["Ga", 0.3322, 0.9968, 0.0535], ["Ga", 0.1649, 0.1673, 0.0535], ["Ga", 0.3335, 0.5009, 0.0536], ["Ga", 0.4975, 0.8334, 0.0543], ["Ga", 0.5015, 0.334, 0.0551], ["Ga", 0.6673, 0.6643, 0.0548], ["Ga", 0.837, 0.0026, 0.054], ["Ga", 0.6687, 0.1676, 0.0532], ["Ga", 0.8344, 0.5016, 0.0533], ["Ga", 0.0026, 0.8345, 0.0523], ["Ga", 0.9992, 0.3333, 0.0529], ["N", 0.0, 0.5, 0.0668], ["N", 0.1667, 0.8333, 0.0668], ["N", 0.0, 0.0, 0.0668], ["N", 0.1667, 0.3333, 0.0668], ["N", 0.3333, 0.6667, 0.0668], ["N", 0.3333, 0.1667, 0.0668], ["N", 0.5, 0.5, 0.0668], ["N", 0.6667, 0.8333, 0.0668], ["N", 0.5, 0.0, 0.0668], ["N", 0.6667, 0.3333, 0.0668], ["N", 0.8333, 0.6667, 0.0668], ["N", 0.8333, 0.1667, 0.0668], ["Ga", 0.0, 0.5, 0.1072], ["Ga", 0.1667, 0.8333, 0.1072], ["Ga", 0.0, 0.0, 0.1072], ["Ga", 0.1667, 0.3333, 0.1072], ["Ga", 0.3333, 0.6667, 0.1072], ["Ga", 0.3333, 0.1667, 0.1072], ["Ga", 0.5, 0.5, 0.1072], ["Ga", 0.6667, 0.8333, 0.1072], ["Ga", 0.5, 0.0, 0.1072], ["Ga", 0.6667, 0.3333, 0.1072], ["Ga", 0.8333, 0.6667, 0.1072], ["Ga", 0.8333, 0.1667, 0.1072], ["N", 0.1667, 0.6667, 0.1204], ["N", 0.3333, 1.0, 0.1204], ["N", 0.1667, 0.1667, 0.1204], ["N", 0.3333, 0.5, 0.1204], ["N", 0.5, 0.8333, 0.1204], ["N", 0.5, 0.3333, 0.1204], ["N", 0.6667, 0.6667, 0.1204], ["N", 0.8333, 1.0, 0.1204], ["N", 0.6667, 0.1667, 0.1204], ["N", 0.8333, 0.5, 0.1204], ["N", 0.0, 0.8333, 0.1204], ["N", 1.0, 0.3333, 0.1204], ["Ga", 0.1667, 0.6667, 0.1608], ["Ga", 0.3333, 1.0, 0.1608], ["Ga", 0.1667, 0.1667, 0.1608], ["Ga", 0.3333, 0.5, 0.1608], ["Ga", 0.5, 0.8333, 0.1608], ["Ga", 0.5, 0.3333, 0.1608], ["Ga", 0.6667, 0.6667, 0.1608], ["Ga", 0.8333, 1.0, 0.1608], ["Ga", 0.6667, 0.1667, 0.1608], ["Ga", 0.8333, 0.5, 0.1608], ["Ga", 0.0, 0.8333, 0.1608], ["Ga", 1.0, 0.3333, 0.1608], ["N", 0.0, 0.5, 0.174], ["N", 0.1667, 0.8333, 0.174], ["N", 0.0, 0.0, 0.174], ["N", 0.1667, 0.3333, 0.174], ["N", 0.3333, 0.6667, 0.174], ["N", 0.3333, 0.1667, 0.174], ["N", 0.5, 0.5, 0.174], ["N", 0.6667, 0.8333, 0.174], ["N", 0.5, 0.0, 0.174], ["N", 0.6667, 0.3333, 0.174], ["N", 0.8333, 0.6667, 0.174], ["N", 0.8333, 0.1667, 0.174], ["Ga", 0.0, 0.5, 0.2144], ["Ga", 0.1667, 0.8333, 0.2144], ["Ga", 0.0, 0.0, 0.2144], ["Ga", 0.1667, 0.3333, 0.2144], ["Ga", 0.3333, 0.6667, 0.2144], ["Ga", 0.3333, 0.1667, 0.2144], ["Ga", 0.5, 0.5, 0.2144], ["Ga", 0.6667, 0.8333, 0.2144], ["Ga", 0.5, 0.0, 0.2144], ["Ga", 0.6667, 0.3333, 0.2144], ["Ga", 0.8333, 0.6667, 0.2144], ["Ga", 0.8333, 0.1667, 0.2144], ["N", 0.1667, 0.6667, 0.2276], ["N", 0.3333, 1.0, 0.2276], ["N", 0.1667, 0.1667, 0.2276], ["N", 0.3333, 0.5, 0.2276], ["N", 0.5, 0.8333, 0.2276], ["N", 0.5, 0.3333, 0.2276], ["N", 0.6667, 0.6667, 0.2276], ["N", 0.8333, 1.0, 0.2276], ["N", 0.6667, 0.1667, 0.2276], ["N", 0.8333, 0.5, 0.2276], ["N", 0.0, 0.8333, 0.2276], ["N", 1.0, 0.3333, 0.2276], ["H", 0.3333, 1.0, 0.2487], ["H", 0.1667, 0.1667, 0.2487], ["H", 0.3333, 0.5, 0.2487], ["H", 0.5, 0.8333, 0.2487], ["H", 0.6667, 0.6667, 0.2487], ["H", 0.6667, 0.1667, 0.2487], ["H", 0.8333, 0.5, 0.2487], ["H", 0.0, 0.8333, 0.2487], ["H", 1.0, 0.3333, 0.2487], ["O", 0.3163, 0.6519, 0.9051], ["Sr", 0.7989, 0.0734, 0.8745], ["Dy", 0.8132, 0.2899, 0.8234], ["O", 0.1478, 0.7238, 0.7804], ["O", 0.5357, 0.8442, 0.7738], ["O", 0.9913, 0.6654, 0.9001], ["Sr", 0.8729, 0.9551, 0.7068], ["O", 0.3322, 0.6123, 0.8264], ["Sr", 0.098, 0.9059, 0.9233], ["O", 0.8289, 0.7137, 0.6172], ["O", 0.8056, 0.0906, 0.8188], ["O", 0.2812, 0.562, 0.7366], ["O", 0.3614, 0.1012, 0.7751], ["Sr", 0.5977, 0.3028, 0.6418], ["O", 0.7368, 0.3073, 0.784], ["O", 0.7839, 0.8693, 0.6624], ["O", 0.3992, 0.848, 0.6695], ["Sr", 0.9573, 0.6365, 0.6471], ["O", 0.8322, 0.1145, 0.961], ["O", 0.3657, 0.0046, 0.9017], ["O", 0.0579, 0.94, 0.8287], ["O", 0.185, 0.8109, 0.9565], ["O", 0.8294, 0.7254, 0.963], ["Sr", 0.7218, 0.0855, 0.7629], ["Dy", 0.564, 0.1063, 0.7006], ["O", 0.9098, 0.5729, 0.722], ["O", 0.6953, 0.0201, 0.7152], ["O", 0.3907, 0.9154, 0.8208], ["O", 0.9806, 0.3797, 0.9044], ["O", 0.0671, 0.5041, 0.6723], ["Sr", 0.8801, 0.7778, 0.8624], ["O", 0.2843, 0.1303, 0.6193], ["Sr", 0.1996, 0.4536, 0.8682], ["Dy", 0.0932, 0.5841, 0.9298], ["Sr", 0.1582, 0.7202, 0.7065], ["O", 0.1856, 0.3827, 0.963], ["O", 0.5168, 0.0362, 0.9628], ["Sr", 0.4336, 0.2704, 0.8952], ["O", 0.5683, 0.7658, 0.6157], ["Dy", 0.6926, 0.5327, 0.9411], ["Sr", 0.4901, 0.7748, 0.7098], ["O", 0.5739, 0.9053, 0.8605], ["O", 0.4204, 0.5544, 0.6736], ["O", 0.1447, 0.8255, 0.618], ["Sr", 0.9023, 0.3574, 0.706], ["O", 0.6558, 0.2867, 0.727], ["Dy", 0.3104, 0.9668, 0.6466], ["Sr", 0.908, 0.5628, 0.7708], ["Dy", 0.4113, 0.8817, 0.9335], ["O", 0.1554, 0.3482, 0.6208], ["O", 0.4426, 0.3738, 0.8014], ["Sr", 0.1542, 0.7019, 0.8283], ["Sr", 0.0506, 0.2177, 0.9311], ["O", 0.6285, 0.9363, 0.9164], ["O", 0.9591, 0.4779, 0.9619], ["Dy", 0.3498, 0.8941, 0.7723], ["O", 0.6892, 0.556, 0.7715], ["O", 0.0564, 0.5347, 0.6157], ["O", 0.6765, 0.7097, 0.7201], ["O", 0.9036, 0.9512, 0.9019], ["Dy", 0.5413, 0.3139, 0.7658], ["O", 0.279, 0.3556, 0.9059], ["O", 0.4462, 0.3662, 0.7298], ["O", 0.8631, 0.9581, 0.7608], ["O", 0.7156, 0.7729, 0.8095], ["O", 0.8152, 0.5461, 0.8388], ["Dy", 0.5353, 0.7362, 0.8888], ["O", 0.6054, 0.6415, 0.8589], ["Dy", 0.3697, 0.5214, 0.9388], ["Sr", 0.9916, 0.9497, 0.6362], ["O", 0.3766, 0.9366, 0.7271], ["Dy", 0.9428, 0.3301, 0.6362], ["Dy", 0.6395, 0.6551, 0.6463], ["O", 0.0217, 0.0132, 0.9585], ["Dy", 0.632, 0.5451, 0.8218], ["O", 0.4955, 0.0332, 0.6176], ["Dy", 0.5283, 0.807, 0.8206], ["Dy", 0.4718, 0.0402, 0.86], ["Sr", 0.3042, 0.3077, 0.6488], ["Dy", 0.6813, 0.7509, 0.7638], ["O", 0.6117, 0.6726, 0.9241], ["O", 0.7782, 0.3504, 0.6117], ["O", 0.6984, 0.2193, 0.8625], ["Sr", 0.6538, 0.9807, 0.6439], ["O", 0.6593, 0.3532, 0.9646], ["Sr", 0.2724, 0.4512, 0.7867], ["O", 0.7511, 0.2259, 0.6684], ["O", 0.3994, 0.185, 0.8502], ["Sr", 0.7205, 0.2244, 0.9369], ["Dy", 0.689, 0.5167, 0.7128], ["Dy", 0.2767, 0.1417, 0.8137], ["O", 0.3553, 0.69, 0.9613], ["O", 0.1291, 0.2114, 0.8014], ["Dy", 0.8551, 0.4547, 0.8784], ["O", 0.4192, 0.1526, 0.6758], ["O", 0.0047, 0.4438, 0.8427], ["Sr", 0.2848, 0.6204, 0.6417], ["O", 0.1439, 0.2175, 0.6975], ["O", 0.1164, 0.8861, 0.6762], ["O", 0.5069, 0.4632, 0.6195], ["O", 0.8609, 0.1232, 0.616], ["Dy", 0.3075, 0.4271, 0.7098], ["Sr", 0.2614, 0.093, 0.7142], ["Dy", 0.7822, 0.8929, 0.94], ["O", 0.4986, 0.4761, 0.9645], ["O", 0.6809, 0.4017, 0.9062], ["O", 0.7101, 0.5228, 0.669], ["Dy", 0.9369, 0.0086, 0.8037]]}, "structure_after_r2scan": {"lattice_angstrom": [[9.567, 5.524, 0.0], [-9.567, 5.524, 0.0], [0.0, 0.0, 48.454]], "sites_fractional": [["Ga", 0.9999, 0.5036, 0.58], ["Ga", 0.1652, 0.8322, 0.5808], ["Ga", 0.997, 0.0011, 0.5698], ["Ga", 0.1599, 0.3357, 0.5826], ["Ga", 0.3355, 0.6679, 0.5714], ["Ga", 0.3274, 0.159, 0.5821], ["Ga", 0.5016, 0.4909, 0.5821], ["Ga", 0.6486, 0.8173, 0.5808], ["Ga", 0.497, 0.0062, 0.5803], ["Ga", 0.6851, 0.3344, 0.5787], ["Ga", 0.8294, 0.6716, 0.5807], ["Ga", 0.8313, 0.1577, 0.5802], ["N", 0.1679, 0.6689, 0.565], ["N", 0.3278, 0.9977, 0.5659], ["N", 0.1658, 0.1721, 0.5665], ["N", 0.3337, 0.4965, 0.5674], ["N", 0.4981, 0.8393, 0.5649], ["N", 0.5028, 0.3241, 0.568], ["N", 0.6593, 0.6596, 0.566], ["N", 0.8215, 0.9863, 0.5655], ["N", 0.6689, 0.1614, 0.5653], ["N", 0.8389, 0.5115, 0.5655], ["N", 0.9997, 0.8337, 0.5656], ["N", 0.9956, 0.3315, 0.5666], ["Ga", 0.165, 0.667, 0.5249], ["Ga", 0.3329, 0.9999, 0.5262], ["Ga", 0.1701, 0.1705, 0.5254], ["Ga", 0.3338, 0.4972, 0.5258], ["Ga", 0.5019, 0.8368, 0.5249], ["Ga", 0.5008, 0.3316, 0.5271], ["Ga", 0.6657, 0.6654, 0.5262], ["Ga", 0.8288, 0.9984, 0.5249], ["Ga", 0.6668, 0.1659, 0.5257], ["Ga", 0.834, 0.5018, 0.5258], ["Ga", 0.9998, 0.8304, 0.525], ["Ga", 0.9994, 0.3332, 0.5265], ["N", 0.0, 0.5, 0.5122], ["N", 0.1667, 0.8333, 0.5122], ["N", 0.0, 0.0, 0.5122], ["N", 0.1667, 0.3333, 0.5122], ["N", 0.3333, 0.6667, 0.5122], ["N", 0.3333, 0.1667, 0.5122], ["N", 0.5, 0.5, 0.5122], ["N", 0.6667, 0.8333, 0.5122], ["N", 0.5, 0.0, 0.5122], ["N", 0.6667, 0.3333, 0.5122], ["N", 0.8333, 0.6667, 0.5122], ["N", 0.8333, 0.1667, 0.5122], ["Ga", 0.0, 0.5, 0.4719], ["Ga", 0.1667, 0.8333, 0.4719], ["Ga", 0.0, 0.0, 0.4719], ["Ga", 0.1667, 0.3333, 0.4719], ["Ga", 0.3333, 0.6667, 0.4719], ["Ga", 0.3333, 0.1667, 0.4719], ["Ga", 0.5, 0.5, 0.4719], ["Ga", 0.6667, 0.8333, 0.4719], ["Ga", 0.5, 0.0, 0.4719], ["Ga", 0.6667, 0.3333, 0.4719], ["Ga", 0.8333, 0.6667, 0.4719], ["Ga", 0.8333, 0.1667, 0.4719], ["N", 0.1667, 0.6667, 0.4586], ["N", 0.3333, 1.0, 0.4586], ["N", 0.1667, 0.1667, 0.4586], ["N", 0.3333, 0.5, 0.4586], ["N", 0.5, 0.8333, 0.4586], ["N", 0.5, 0.3333, 0.4586], ["N", 0.6667, 0.6667, 0.4586], ["N", 0.8333, 1.0, 0.4586], ["N", 0.6667, 0.1667, 0.4586], ["N", 0.8333, 0.5, 0.4586], ["N", 0.0, 0.8333, 0.4586], ["N", 1.0, 0.3333, 0.4586], ["Ga", 0.1667, 0.6667, 0.4183], ["Ga", 0.3333, 1.0, 0.4183], ["Ga", 0.1667, 0.1667, 0.4183], ["Ga", 0.3333, 0.5, 0.4183], ["Ga", 0.5, 0.8333, 0.4183], ["Ga", 0.5, 0.3333, 0.4183], ["Ga", 0.6667, 0.6667, 0.4183], ["Ga", 0.8333, 1.0, 0.4183], ["Ga", 0.6667, 0.1667, 0.4183], ["Ga", 0.8333, 0.5, 0.4183], ["Ga", 0.0, 0.8333, 0.4183], ["Ga", 1.0, 0.3333, 0.4183], ["N", 0.0, 0.5, 0.405], ["N", 0.1667, 0.8333, 0.405], ["N", 0.0, 0.0, 0.405], ["N", 0.1667, 0.3333, 0.405], ["N", 0.3333, 0.6667, 0.405], ["N", 0.3333, 0.1667, 0.405], ["N", 0.5, 0.5, 0.405], ["N", 0.6667, 0.8333, 0.405], ["N", 0.5, 0.0, 0.405], ["N", 0.6667, 0.3333, 0.405], ["N", 0.8333, 0.6667, 0.405], ["N", 0.8333, 0.1667, 0.405], ["Ga", 0.0, 0.5, 0.3647], ["Ga", 0.1667, 0.8333, 0.3647], ["Ga", 0.0, 0.0, 0.3647], ["Ga", 0.1667, 0.3333, 0.3647], ["Ga", 0.3333, 0.6667, 0.3647], ["Ga", 0.3333, 0.1667, 0.3647], ["Ga", 0.5, 0.5, 0.3647], ["Ga", 0.6667, 0.8333, 0.3647], ["Ga", 0.5, 0.0, 0.3647], ["Ga", 0.6667, 0.3333, 0.3647], ["Ga", 0.8333, 0.6667, 0.3647], ["Ga", 0.8333, 0.1667, 0.3647], ["N", 0.1667, 0.6667, 0.3514], ["N", 0.3333, 1.0, 0.3514], ["N", 0.1667, 0.1667, 0.3514], ["N", 0.3333, 0.5, 0.3514], ["N", 0.5, 0.8333, 0.3514], ["N", 0.5, 0.3333, 0.3514], ["N", 0.6667, 0.6667, 0.3514], ["N", 0.8333, 1.0, 0.3514], ["N", 0.6667, 0.1667, 0.3514], ["N", 0.8333, 0.5, 0.3514], ["N", 0.0, 0.8333, 0.3514], ["N", 1.0, 0.3333, 0.3514], ["H", 0.3333, 1.0, 0.3304], ["H", 0.1667, 0.1667, 0.3304], ["H", 0.3333, 0.5, 0.3304], ["H", 0.5, 0.8333, 0.3304], ["H", 0.6667, 0.6667, 0.3304], ["H", 0.6667, 0.1667, 0.3304], ["H", 0.8333, 0.5, 0.3304], ["H", 0.0, 0.8333, 0.3304], ["H", 1.0, 0.3333, 0.3304], ["Ga", 0.9974, 0.5017, 0.9983], ["Ga", 0.1734, 0.8311, 0.9968], ["Ga", 0.0049, 0.0007, 0.997], ["Ga", 0.1678, 0.3434, 0.9985], ["Ga", 0.3363, 0.6694, 0.9986], ["Ga", 0.3353, 0.1679, 0.0067], ["Ga", 0.4978, 0.4945, 0.0006], ["Ga", 0.6659, 0.833, 0.0088], ["Ga", 0.5065, 0.0097, 0.9996], ["Ga", 0.6719, 0.3373, 0.0004], ["Ga", 0.8392, 0.6751, 0.9986], ["Ga", 0.8344, 0.1612, 0.9973], ["N", 0.1692, 0.6662, 0.0125], ["N", 0.3342, 0.9997, 0.0133], ["N", 0.1677, 0.172, 0.0119], ["N", 0.3364, 0.5039, 0.0134], ["N", 0.5007, 0.8385, 0.0137], ["N", 0.5021, 0.3324, 0.0148], ["N", 0.666, 0.6644, 0.0135], ["N", 0.8384, 0.998, 0.0135], ["N", 0.6745, 0.1706, 0.0133], ["N", 0.8351, 0.5082, 0.0135], ["N", 0.009, 0.8377, 0.0118], ["N", 0.9966, 0.3321, 0.0121], ["Ga", 0.1662, 0.6661, 0.0525], ["Ga", 0.3326, 0.9977, 0.0538], ["Ga", 0.1649, 0.1678, 0.0533], ["Ga", 0.3332, 0.5006, 0.0532], ["Ga", 0.4973, 0.8336, 0.0542], ["Ga", 0.5019, 0.3343, 0.0547], ["Ga", 0.6672, 0.664, 0.0542], ["Ga", 0.8367, 0.0029, 0.054], ["Ga", 0.6686, 0.1677, 0.0531], ["Ga", 0.8344, 0.5015, 0.0531], ["Ga", 0.0018, 0.8338, 0.0523], ["Ga", 0.999, 0.3335, 0.0524], ["N", 0.0, 0.5, 0.0668], ["N", 0.1667, 0.8333, 0.0668], ["N", 0.0, 0.0, 0.0668], ["N", 0.1667, 0.3333, 0.0668], ["N", 0.3333, 0.6667, 0.0668], ["N", 0.3333, 0.1667, 0.0668], ["N", 0.5, 0.5, 0.0668], ["N", 0.6667, 0.8333, 0.0668], ["N", 0.5, 0.0, 0.0668], ["N", 0.6667, 0.3333, 0.0668], ["N", 0.8333, 0.6667, 0.0668], ["N", 0.8333, 0.1667, 0.0668], ["Ga", 0.0, 0.5, 0.1072], ["Ga", 0.1667, 0.8333, 0.1072], ["Ga", 0.0, 0.0, 0.1072], ["Ga", 0.1667, 0.3333, 0.1072], ["Ga", 0.3333, 0.6667, 0.1072], ["Ga", 0.3333, 0.1667, 0.1072], ["Ga", 0.5, 0.5, 0.1072], ["Ga", 0.6667, 0.8333, 0.1072], ["Ga", 0.5, 0.0, 0.1072], ["Ga", 0.6667, 0.3333, 0.1072], ["Ga", 0.8333, 0.6667, 0.1072], ["Ga", 0.8333, 0.1667, 0.1072], ["N", 0.1667, 0.6667, 0.1204], ["N", 0.3333, 1.0, 0.1204], ["N", 0.1667, 0.1667, 0.1204], ["N", 0.3333, 0.5, 0.1204], ["N", 0.5, 0.8333, 0.1204], ["N", 0.5, 0.3333, 0.1204], ["N", 0.6667, 0.6667, 0.1204], ["N", 0.8333, 1.0, 0.1204], ["N", 0.6667, 0.1667, 0.1204], ["N", 0.8333, 0.5, 0.1204], ["N", 0.0, 0.8333, 0.1204], ["N", 1.0, 0.3333, 0.1204], ["Ga", 0.1667, 0.6667, 0.1608], ["Ga", 0.3333, 1.0, 0.1608], ["Ga", 0.1667, 0.1667, 0.1608], ["Ga", 0.3333, 0.5, 0.1608], ["Ga", 0.5, 0.8333, 0.1608], ["Ga", 0.5, 0.3333, 0.1608], ["Ga", 0.6667, 0.6667, 0.1608], ["Ga", 0.8333, 1.0, 0.1608], ["Ga", 0.6667, 0.1667, 0.1608], ["Ga", 0.8333, 0.5, 0.1608], ["Ga", 0.0, 0.8333, 0.1608], ["Ga", 1.0, 0.3333, 0.1608], ["N", 0.0, 0.5, 0.174], ["N", 0.1667, 0.8333, 0.174], ["N", 0.0, 0.0, 0.174], ["N", 0.1667, 0.3333, 0.174], ["N", 0.3333, 0.6667, 0.174], ["N", 0.3333, 0.1667, 0.174], ["N", 0.5, 0.5, 0.174], ["N", 0.6667, 0.8333, 0.174], ["N", 0.5, 0.0, 0.174], ["N", 0.6667, 0.3333, 0.174], ["N", 0.8333, 0.6667, 0.174], ["N", 0.8333, 0.1667, 0.174], ["Ga", 0.0, 0.5, 0.2144], ["Ga", 0.1667, 0.8333, 0.2144], ["Ga", 0.0, 0.0, 0.2144], ["Ga", 0.1667, 0.3333, 0.2144], ["Ga", 0.3333, 0.6667, 0.2144], ["Ga", 0.3333, 0.1667, 0.2144], ["Ga", 0.5, 0.5, 0.2144], ["Ga", 0.6667, 0.8333, 0.2144], ["Ga", 0.5, 0.0, 0.2144], ["Ga", 0.6667, 0.3333, 0.2144], ["Ga", 0.8333, 0.6667, 0.2144], ["Ga", 0.8333, 0.1667, 0.2144], ["N", 0.1667, 0.6667, 0.2276], ["N", 0.3333, 1.0, 0.2276], ["N", 0.1667, 0.1667, 0.2276], ["N", 0.3333, 0.5, 0.2276], ["N", 0.5, 0.8333, 0.2276], ["N", 0.5, 0.3333, 0.2276], ["N", 0.6667, 0.6667, 0.2276], ["N", 0.8333, 1.0, 0.2276], ["N", 0.6667, 0.1667, 0.2276], ["N", 0.8333, 0.5, 0.2276], ["N", 0.0, 0.8333, 0.2276], ["N", 1.0, 0.3333, 0.2276], ["H", 0.3333, 1.0, 0.2487], ["H", 0.1667, 0.1667, 0.2487], ["H", 0.3333, 0.5, 0.2487], ["H", 0.5, 0.8333, 0.2487], ["H", 0.6667, 0.6667, 0.2487], ["H", 0.6667, 0.1667, 0.2487], ["H", 0.8333, 0.5, 0.2487], ["H", 0.0, 0.8333, 0.2487], ["H", 1.0, 0.3333, 0.2487], ["O", 0.3063, 0.643, 0.9044], ["Sr", 0.798, 0.0789, 0.8756], ["Dy", 0.8214, 0.2894, 0.8222], ["O", 0.1439, 0.7282, 0.7789], ["O", 0.5328, 0.832, 0.7738], ["O", 0.9735, 0.6372, 0.9009], ["Sr", 0.8683, 0.955, 0.7073], ["O", 0.3137, 0.6035, 0.8208], ["Sr", 0.0388, 0.8466, 0.9312], ["O", 0.8272, 0.712, 0.6175], ["O", 0.8075, 0.0916, 0.8173], ["O", 0.2619, 0.5596, 0.7325], ["O", 0.3668, 0.0997, 0.7763], ["Sr", 0.5957, 0.3028, 0.6424], ["O", 0.742, 0.3096, 0.783], ["O", 0.7806, 0.8677, 0.6625], ["O", 0.4033, 0.8511, 0.6695], ["Sr", 0.9568, 0.6392, 0.6486], ["O", 0.821, 0.1102, 0.9608], ["O", 0.3821, 0.0026, 0.9001], ["O", 0.0603, 0.9483, 0.8285], ["O", 0.2024, 0.8357, 0.9593], ["O", 0.8268, 0.7149, 0.9616], ["Sr", 0.7142, 0.0788, 0.7639], ["Dy", 0.5586, 0.1033, 0.7007], ["O", 0.9025, 0.5713, 0.7221], ["O", 0.6954, 0.0243, 0.7158], ["O", 0.3887, 0.9046, 0.8205], ["O", 0.9365, 0.3395, 0.9052], ["O", 0.0591, 0.4988, 0.6724], ["Sr", 0.8875, 0.7884, 0.8605], ["O", 0.282, 0.1274, 0.6189], ["Sr", 0.2224, 0.4472, 0.8611], ["Dy", 0.0754, 0.5424, 0.9243], ["Sr", 0.1552, 0.7083, 0.7092], ["O", 0.1763, 0.3773, 0.9616], ["O", 0.5088, 0.0299, 0.963], ["Sr", 0.4051, 0.2408, 0.8971], ["O", 0.5687, 0.7658, 0.6154], ["Dy", 0.6821, 0.5205, 0.9398], ["Sr", 0.4889, 0.7746, 0.7105], ["O", 0.5774, 0.9059, 0.8599], ["O", 0.4186, 0.5517, 0.6731], ["O", 0.145, 0.8228, 0.6181], ["Sr", 0.8911, 0.3538, 0.7064], ["O", 0.6437, 0.2883, 0.726], ["Dy", 0.3094, 0.9644, 0.6466], ["Sr", 0.9038, 0.5643, 0.7708], ["Dy", 0.3911, 0.8728, 0.9346], ["O", 0.1546, 0.3515, 0.6204], ["O", 0.4379, 0.37, 0.8012], ["Sr", 0.1527, 0.6933, 0.8274], ["Sr", 0.0427, 0.2014, 0.9303], ["O", 0.6203, 0.9334, 0.9169], ["O", 0.9786, 0.5131, 0.9617], ["Dy", 0.3506, 0.8914, 0.7733], ["O", 0.6843, 0.5538, 0.7731], ["O", 0.0499, 0.5334, 0.616], ["O", 0.6749, 0.7112, 0.7209], ["O", 0.8878, 0.9395, 0.9025], ["Dy", 0.5399, 0.3138, 0.7658], ["O", 0.2654, 0.3504, 0.9047], ["O", 0.4406, 0.3759, 0.7317], ["O", 0.8627, 0.9583, 0.7605], ["O", 0.7243, 0.7751, 0.811], ["O", 0.8047, 0.5503, 0.8408], ["Dy", 0.5248, 0.7378, 0.8894], ["O", 0.543, 0.628, 0.8535], ["Dy", 0.3631, 0.5148, 0.9378], ["Sr", 0.9895, 0.95, 0.6369], ["O", 0.3778, 0.9347, 0.7276], ["Dy", 0.9385, 0.3296, 0.6365], ["Dy", 0.6362, 0.6536, 0.6463], ["O", 0.0052, 0.0061, 0.9595], ["Dy", 0.6229, 0.5426, 0.8218], ["O", 0.4929, 0.0303, 0.6174], ["Dy", 0.5215, 0.7905, 0.8216], ["Dy", 0.4732, 0.0389, 0.8583], ["Sr", 0.3008, 0.305, 0.6481], ["Dy", 0.6833, 0.7517, 0.7649], ["O", 0.6049, 0.6663, 0.9228], ["O", 0.7728, 0.3444, 0.612], ["O", 0.695, 0.2175, 0.859], ["Sr", 0.651, 0.9797, 0.6442], ["O", 0.6676, 0.351, 0.9639], ["Sr", 0.276, 0.4483, 0.7825], ["O", 0.7451, 0.2236, 0.6684], ["O", 0.3907, 0.1789, 0.8506], ["Sr", 0.6947, 0.1993, 0.9344], ["Dy", 0.6829, 0.517, 0.713], ["Dy", 0.2763, 0.1433, 0.8134], ["O", 0.3663, 0.6891, 0.9614], ["O", 0.1295, 0.2165, 0.8007], ["Dy", 0.8306, 0.4399, 0.8775], ["O", 0.4145, 0.1491, 0.6755], ["O", 0.0045, 0.4416, 0.8442], ["Sr", 0.2782, 0.6176, 0.6423], ["O", 0.1448, 0.2139, 0.6953], ["O", 0.1159, 0.8842, 0.6762], ["O", 0.5057, 0.4627, 0.6193], ["O", 0.861, 0.1229, 0.6162], ["Dy", 0.3019, 0.4234, 0.7085], ["Sr", 0.252, 0.0811, 0.7127], ["Dy", 0.7642, 0.8873, 0.94], ["O", 0.491, 0.4651, 0.9636], ["O", 0.6548, 0.3854, 0.9047], ["O", 0.7062, 0.5227, 0.6694], ["Dy", 0.9393, 0.0129, 0.8029]]}, "definitions": "The barrier for holes is the channel's valence edge less the insulator's, and that for electrons is the insulator's conduction edge less the channel's. By our own rule, the glass's valence edge passes over one filled level for every 20 anions, which in oxides usually puts it 0.2 to 0.7 eV under the highest, and with nitrogen can put it further. Its conduction edge passes over up to as many empty levels that are spread over fewer than ten atoms.", "run_times": ["r²SCAN and HSE06 on the channel's crystal in our DFT code (4 atoms): 11 s on 16 vCPUs (Intel Xeon).", "melt, quench and vibrations of the glass with PET-MAD, 6 runs (99 atoms): 1,717 to 1,892 s each on 4 vCPUs (AMD EPYC).", "r²SCAN relaxation of the glass in our DFT code, 6 runs (99 atoms): 137 to 1,111 s each on 16 vCPUs (AMD EPYC, Intel Xeon).", "levels of the glass in our DFT code, once with HSE06 and twice with dielectric-dependent PBE0, 6 runs (99 atoms): 268 to 713 s each on 16 vCPUs (AMD EPYC, Intel Xeon).", "melt and quench of the insulator on the channel with PET-MAD, 10 runs (276 atoms): 581 to 1,395 s each on 16 vCPUs (AMD EPYC, Intel Xeon).", "r²SCAN relaxation of the stack in our DFT code, 10 runs (366 atoms): 501 to 1,278 s each on 16 vCPUs (AMD EPYC, Intel Xeon)."]}